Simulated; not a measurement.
{"formula": "LiEuBi", "space_group": "Pnma", "property": "magnetic ordering temperature, exchange couplings and magnons", "method": {"name": "r²SCAN+U (U = 5.4 eV on Eu) linear response, with a classical Monte Carlo", "program": "The DFT code and UppASD 6.0.2"}, "notes": ["These values belong to the calculated collinear order, which may well not be the real one, and another order would have others.", "The spins are turned slightly, with all the electrons free to relax, and the energy is mapped on E = −Σ J e·e over pairs of unit vectors, so a positive J favours parallel spins.", "The model leaves out anisotropy, which can hold a collinear order against a small gain.", "The Curie–Weiss temperature is much rougher than an ordering temperature, and can have the wrong sign where couplings compete.", "A coupling's neighbours are the number of such pairs that an atom of its first site has, on average.", "The values leave out spin–orbit coupling.", "The remaining notes are on the crystal's structure and ground state.", "r²SCAN can make the volume of a compound of divalent Eu 5% too small."], "caution": "Some of these results are doubtful; see the notes after them.", "values": {"curie_temperature_K": null, "mean_field_temperature_K": null, "curie_weiss_temperature_K": -15, "model_keeps_the_order": false, "magnon_bandwidth_meV": null, "mean_spins_with_what_they_induce_μB": {"Eu": 7.0}, "chief_couplings": [{"pair": "Eu–Eu", "distance_Å": 4.01, "neighbours": 2, "J_meV": 1.48}, {"pair": "Eu–Eu", "distance_Å": 4.32, "neighbours": 2, "J_meV": 0.64}, {"pair": "Eu–Eu", "distance_Å": 5.45, "neighbours": 2, "J_meV": -0.06}, {"pair": "Eu–Eu", "distance_Å": 6.24, "neighbours": 4, "J_meV": -0.93}, {"pair": "Eu–Eu", "distance_Å": 6.29, "neighbours": 4, "J_meV": -0.7}, {"pair": "Eu–Eu", "distance_Å": 6.32, "neighbours": 4, "J_meV": -0.06}, {"pair": "Eu–Eu", "distance_Å": 11.37, "neighbours": 2, "J_meV": -0.31}]}, "structure": {"cell": {"a": 7.923, "b": 4.841, "c": 8.463}, "sites": [["Li", "4c", 0.164, 0.25, 0.077], ["Eu", "4c", 0.0038, 0.25, 0.7116], ["Bi", "4c", 0.2732, 0.25, 0.4078]], "relaxed_in": "r²SCAN+rVV10", "starting_structure": "a calculated one from the Materials Project"}, "ground_state": {"method": "r²SCAN+rVV10", "program": "dft", "energy_above_hull_meV_per_atom": 0, "magnetic_order": "ferromagnetic"}, "notes_on_the_results": {"notes": ["Europium's couplings are weak, so they can be sensitive to the PAW data, to the U, and to the orbitals on which that acts, which here are orthogonalised pseudo-atomic ones.", "In this calculation it is an insulator, with a gap of 0.29 eV. That is judged on a k-mesh, between whose points so narrow a gap may close.", "All of one atom's couplings add up to: Eu −3.84 meV. The model fades them out between 7 and 14 Å, and each sum is of the faded ones, though the chief couplings are given whole. Couplings that aren't listed change these sums markedly.", "Cooled in UppASD, the model ends in a spiral with a period of about 8.7 Å, 5.1 meV per spin below this order. In that state the Eu–Eu pairs at 6.24 Å that are parallel in this order have a mean cosine of −0.17, and the Eu–Eu pairs at 6.29 Å that are parallel in this order have a mean cosine of −0.94.", "In a classical Monte Carlo (UppASD) the cooled state orders at 15 K, against 25 K in mean field. Since that state isn't the collinear order that was calculated, neither of its temperatures is given as a value. Couplings from small turns may not hold so far from the calculated order, so they suggest only that turning some spins would lower it.", "The response is on a k-mesh of 108 points, with a smearing of 0.05 eV.", "The remaining notes are on the crystal's structure and ground state.", "r²SCAN puts europium's filled 4f states too high, which often closes a gap, and then makes its magnetic order unreliable. In that functional the crystal's electrons nearly fill whole bands, so the real one may well be a semiconductor.", "r²SCAN+rVV10 can choose the wrong magnetic order in a metal."]}, "run_times": {"this_property": ["r²SCAN+U single point (12 atoms, 54 k-points, spin-polarised, light settings): 19 s on 4 vCPUs (AMD EPYC).", "r²SCAN+U single point with exchange couplings (12 atoms, 108 k-points, spin-polarised): 17 min on 16 vCPUs (Intel Xeon).", "UppASD, classical Heisenberg Monte Carlo temperature scan with the model's ground state (4 spins and 288 couplings per cell, supercells of some thousands of spins): 3.5 min on 2 vCPUs (AMD EPYC).", "Together these used 4.6 vCPU-hours."]}}